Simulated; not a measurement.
{"formula": "Fr2Hg3Sn2S8", "space_group": "P-1", "property": "Mössbauer parameters", "of": {"nucleus": "119Sn"}, "method": {"name": "r²SCAN+rVV10", "program": "dft", "known_error": "In our tests its isomer shifts missed 27 measured ones by 0.12 mm/s on average, and its splittings were typically a quarter off, and too large for tin(II)."}, "notes": ["The parameters are for atoms at rest. Velocities are for the γ ray of 23.87 keV. The splitting has the sign of eQVzz, for the excited level's tabulated quadrupole moment Q of −132 mb (Stone, IAEA, INDC(NDS)-0833, 2021).", "The isomer shift is against CaSnO₃ or SnO₂, from the density at the nucleus by a straight line that is fitted to the measured shifts of 27 sites. How well it ranks similar crystals hasn't been tested.", "Spin–orbit coupling is left out, which can move the gradients at and beside Hg and Sn. In our tests it moved some heavy elements' by next to nothing, and Bi's in Bi₂Se₃ by over half.", "Where the asymmetry is near 1, the signs and Vzz's axis say little.", "The remaining notes are on the crystal's structure and ground state.", "Nearly all the compounds of Fr from which the hull is built are copies of like elements' compounds, so a missing competing phase is likelier than usual.", "The gap in r²SCAN+rVV10 is typically 20 to 30% too narrow, by our tests."], "structure": {"cell": {"a": 6.842, "b": 7.913, "c": 9.216, "alpha": 107.56, "beta": 92.98, "gamma": 109.14}, "sites": [["Fr", "2i", 0.39, 0.5454, 0.7551], ["Hg", "1a", 0, 0, 0], ["Hg", "2i", 0.1669, 0.9138, 0.6194], ["Sn", "2i", 0.2424, 0.8352, 0.2395], ["S", "2i", -0.0081, 0.7007, 0.0003], ["S", "2i", 0.1709, 0.6381, 0.3968], ["S", "2i", 0.2222, 0.1353, 0.3867], ["S", "2i", 0.4262, 0.1282, 0.8481]], "relaxed_in": "r²SCAN+rVV10", "starting_structure": "a guess, made by putting other elements into another crystal's structure, with its cell estimated from like compounds, by learned potentials and a fit to DFT's volumes"}, "values": {"sites": {"Sn": {"isomer_shift_mm_per_s": 1.34, "quadrupole_splitting_mm_per_s": -0.42, "Vzz_1e21_V_per_m2": 4.58, "asymmetry": 0.83, "Vzz_axis": "at 89° to its shortest bond (to S)"}}}, "ground_state": {"method": "r²SCAN+rVV10", "program": "dft", "energy_above_hull_meV_per_atom": 0, "magnetic_order": "none"}, "notes_on_the_results": {"notes": ["By Löwdin's projections, Sn's valence shell holds 1.17 s and 2.03 p electrons, of which the p orbital along the axis of Vzz holds 0.66 electrons, and the two across it 0.68 each on average. These counts move charge from anions to cations, so they compare only between sites with like neighbours, and to about 0.03 electron. In our tests an imbalance of under 0.2 electron followed the gradient poorly. In a few test crystals an s electron was worth about +3.6 mm/s of shift, and a p electron −0.4."]}, "run_times": {"this_property": ["r²SCAN+rVV10 single point with electric field gradients (15 atoms, 100 k-points): 26 s on 16 vCPUs (Intel Xeon).", "r²SCAN+rVV10 single point (15 atoms, 100 k-points): 38 s on 16 vCPUs (Intel Xeon).", "Together these used 17 vCPU-minutes."]}}